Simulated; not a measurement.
{"formula": "TiPt", "space_group": "P2_1/m", "property": "relaxed structure and formation energy", "method": {"name": "r²SCAN", "program": "dft", "known_error": "On alloys and other crystals with few anions or none in our tests, it missed measured formation enthalpies by 0.05 eV per atom and volumes by 1.5% on average. Its competing phases and elements may have used any of our builds. Put on one zero, their energies agreed within 0.13 meV per atom in nine of ten, but about one magnetic run in fifty ended in another state."}, "notes": ["The values with spin–orbit coupling rest on a further run, with no atom moved and the spins started along c. All the others leave it out.", "The hull is built from a list of measured and predicted phases of these elements, in the same method. Most of those were relaxed by a learned potential and then loosely by DFT, which in a few left the potential's cell as it was.", "In our tests the cohesive energies of 22 transition metals missed by 0.4 eV per atom on average, and a compound carries its elements' errors in proportion.", "The states at the Fermi level are averaged over about 0.1 eV.", "The formation energy is relative to ω-Ti (lower in r²SCAN than its usual form) and fcc Pt."], "caution": "Some of these results are doubtful; see the notes after them.", "structure": {"cell": {"a": 2.79, "b": 4.567, "c": 4.888, "beta": 94.6}, "sites": [["Ti", "2e", 0.0653, 0.25, 0.3051], ["Pt", "2e", 0.4783, 0.25, 0.8161]], "relaxed_in": "r²SCAN", "before_relaxation": {"source": "a calculated one from the Alexandria database", "space_group": "P2_1/m", "cell": {"a": 2.796, "b": 4.599, "c": 4.899, "beta": 93.77}, "sites": [["Ti", "2e", 0.0537, 0.25, 0.3039], ["Pt", "2e", 0.4816, 0.25, 0.8138]]}}, "values": {"formation_energy_eV_per_atom": -1.006, "energy_above_hull_meV_per_atom": 0, "cohesive_energy_eV_per_atom": 6.19, "band_gap_eV": 0.0, "states_at_fermi_level_per_eV_per_atom": 0.62, "unenhanced_sommerfeld_coefficient_mJ_per_K2_per_mol_of_atoms": 1.47, "density_g_per_cm3": 13.0, "volume_Å3_per_atom": 15.52, "magnetic_order": "antiferromagnetic", "kind_of_order_is_decided_in_this_method": false, "net_moment_μB_per_formula_unit": 0.0, "formation_energy_with_spin_orbit_eV_per_atom": -0.999, "band_gap_with_spin_orbit_eV": 0.0, "states_at_fermi_level_with_spin_orbit_per_eV_per_atom": 0.62, "dimensions_of_bonding": 3, "is_polar": false, "nearest_neighbours_Å": {"Ti–Pt": 2.67}, "neighbours": {"Ti": "8 Pt at 2.67 to 3.09 Å and 4 Ti (2 at 2.79 and 2 at 3.01 Å) [anticuboctahedron]", "Pt": "8 Ti at 2.67 to 3.09 Å and 4 Pt (2 at 2.79 and 2 at 2.90 Å) [anticuboctahedron]"}, "lowest_mixture_of_other_formulas": [{"formula": "Ti5Pt3", "space_group": "P-4m2", "share_of_atoms": 0.5, "formation_energy_eV_per_atom": -0.866, "structure_is_by_analogy": true}, {"formula": "Ti3Pt5", "space_group": "Ibam", "share_of_atoms": 0.5, "formation_energy_eV_per_atom": -1.021, "structure_is_from": "the Materials Project"}], "energy_above_that_mixture_meV_per_atom": -62}, "measured": ["Measured on TiPt (Pm-3m): volume 16.26 Å³/atom (diffraction)."], "notes_on_the_results": {"notes": ["DFT reaches this structure both by itself and after a learned potential has taken the relaxation's first steps. No distortion of lower symmetry was looked for, except any that an order of spins or orbitals brings, so the crystal may be unstable against one.", "Another structure of this formula, one from the Materials Project in space group Pmma, lies 7 meV per atom above the crystal.", "The relaxed crystal is itself among the listed phases, one built by analogy.", "The magnetic order is undecided, since the lowest states are too close to rank with confidence. DFT often gives a metal weak moments that the real one lacks, so this one's may not be real."]}, "run_times": {"relaxation_and_ground_state": ["The learned potential PET-MAD, first guess at the structure, which DFT may not use (4 atoms): 13 s on 4 vCPUs (Intel Xeon).", "r²SCAN single point, 13 runs: from 7 s (4 atoms, 144 k-points, spin-polarised) to 42 s (8 atoms, 288 k-points, spin-polarised, light settings) on 4 vCPUs, summing to 4.0 min.", "r²SCAN single point, 5 runs (8 atoms, spin-polarised): from 11 s (252 k-points, light settings) to 38 s (1,700 k-points) on 16 vCPUs (Intel Xeon), summing to 1.7 min.", "r²SCAN relaxation, 4 runs (spin-polarised): from 7 s (4 atoms, 600 k-points, 4 steps) to 70 s (8 atoms, 1,700 k-points, 5 steps) on 16 vCPUs (Intel Xeon), summing to 2.4 min.", "r²SCAN relaxation (4 atoms, 224 k-points, spin-polarised, 5 steps): 17 s on 4 vCPUs (Intel Xeon).", "r²SCAN single point, 2 runs (8 atoms, 294 k-points, spin-polarised, light settings): 41 to 46 s each on 4 vCPUs.", "r²SCAN single point with band energies (8 atoms, 1,700 k-points, bands at 509 k-points, spin-polarised): 52 s on 16 vCPUs (Intel Xeon).", "r²SCAN single point with density of states (8 atoms, 192 k-points, 1,536-point k-mesh for the density of states, spin-polarised): 19 s on 16 vCPUs (Intel Xeon).", "r²SCAN+SOC single point with density of states (8 atoms, 192 k-points, 1,536-point k-mesh for the density of states): 70 s on 16 vCPUs (Intel Xeon).", "Together these used 2.1 vCPU-hours."]}}